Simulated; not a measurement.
{"formula": "Rh4GaGe3", "space_group": "R3", "property": "optical response and colour of a metal", "method": {"name": "r²SCAN", "program": "dft", "known_error": "In our tests on 21 metals, its reflectance near 633 nm missed the measured one by 4 percentage points in the median, but by 19 to 28 in copper, TiN and AuAl₂, and in an earlier test by 38 in VN."}, "notes": ["The spectrum is that of independent particles, without local fields or spin–orbit coupling. The free electrons' damping isn't calculated, but taken as 0.1 eV. The transitions between bands are smeared by 0.1 eV, and their lifetimes, which would smooth peaks and dips, are left out.", "A reflectance is a flat surface's at normal incidence, and the colour is that of its mirror reflection in daylight. They and ε are means over polarisations. The film is free-standing and has that mean ε, and the sunlight is AM1.5G. The sphere is far smaller than the wavelength, and a value for a range is a mean over photon energy.", "The lowest plasmon is taken as the first energy at which ε₁ rises through zero with an ε₂ under 2, or under 5 if that zero is sharp. The strongest peak of energy loss can lie far higher. Over 8 eV ε₁ often grazes zero, so the plasmon can be many eV wide, and another zero could have counted. Its energy hasn't been tested against measurement."], "structure": {"cell": {"a": 6.835, "c": 8.482}, "sites": [["Rh", "3a", 0, 0, 0], ["Rh", "9b", 0.0079, 0.7519, 0.4842], ["Ga", "3a", 0, 0, 0.7034], ["Ge", "9b", 0.1025, 0.3868, 0.9183]], "relaxed_in": "r²SCAN", "starting_structure": "a calculated one from the Materials Project"}, "values": {"unscreened_plasma_energy_of_free_electrons_eV": 2.94, "polarisation_of_plasmon_and_onset": "none, as they are those of the mean ε", "lowest_plasmon_eV": 19.18, "interband_onset_eV": null, "reflectance_percent": {"450 nm": 53, "550 nm": 52, "633 nm": 49, "650 nm": 48}, "permittivity_at_633_nm": {"ε1": 19, "ε2": 19}, "interband_ε2": {"0.5 eV": 29, "0.75 eV": 29, "1 eV": 16, "1.25 eV": 12, "1.5 eV": 12, "2 eV": 20, "3 eV": 14, "5 eV": 11}, "colour_CIELAB": {"L*": 77, "a*": -2, "b*": 0, "C*": 2}, "sunlight_absorbed_by_an_opaque_piece_percent": 52, "daylight_through_a_10_nm_film_percent": 18, "width_of_hyperbolic_range_eV": 0.0, "absorption_of_a_small_sphere_in_water_um2_per_um3": {"400 to 700 nm": 11, "700 to 1350 nm": 4.8}, "mean_interband_ε2_from_800_to_2500_nm": 19}, "ground_state": {"method": "r²SCAN", "program": "dft", "energy_above_hull_meV_per_atom": 57, "magnetic_order": "none"}, "notes_on_the_results": {"notes": ["The free electrons' plasma energy is 2.94 eV (2.9 across c and 3.0 along c). The mean ε₁ first rises through zero at 0.60 eV, but with an ε₂ of 31 that is too damped to count as a plasmon. The lowest zero that is sharp, or has little loss, is the plasmon at 19.18 eV.", "Up to 8 eV, the mean ε₂ of the transitions between bands has a local peak of 25 at 2.2 eV. It is already over 1 at 0.3 eV, the lowest energy that is looked at, so no onset is given. A clear window, in which it stays under 1 just above the plasmon, is looked for only where the plasmon lies under 5 eV.", "Between 0.5 and 5 eV, a small sphere of it in water absorbs with its most prominent peak at 1.04 eV, where its cross-section for each volume is 5.9 μm² per μm³ and ε is 3.2 + 15i for the polarisation that absorbs most. By 5 eV that cross-section has risen further, to 35. The sphere's plasmon needs ε₁ near −3.5 and a small ε₂.", "From 6.00 eV to 6.18 eV, ε₁ is negative for one polarisation and positive for another, and that is the widest of several such stretches. But to count as hyperbolic it has to be larger in size than ε₂ in both, and no such range is 0.05 eV wide. Within that stretch it comes nearest at 6.14 eV, where ε is 0.17 + 12i across c and −0.17 + 12i along c."]}, "run_times": {"this_property": ["r²SCAN single point with independent-particle optics (8 atoms, 648 k-points, 120 bands, k·p interpolation between the k-points): 2.1 min on 4 vCPUs (AMD EPYC)."]}}